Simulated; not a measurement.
{"series": "Scattering at the faces of Rh (fcc), with about 4 O atoms on each nm², laid at random and annealed", "what_changes": "the face", "about": "These values are gathered from the members' own records, and the series may have further members that aren't given here. A pair of members is compared in the methods that have both. The methods disagree on it if two put it in opposite orders, each by more than any stated margin, and it's otherwise too close to tell if one is within that margin. Signs are counted likewise. A percentage is null where the mean size is within the margin. Agreement between methods doesn't show that they're right.", "quantities": [{"quantity": "drift_lost", "methods_and_checks": ["Plane-wave PAW DFT in the DFT code gave the probabilities with which the face reflects each Bloch state at the Fermi level of a half-infinite crystal into each other one. Boltzmann's equation then gave what that costs a current along the face, with the crystal's own band velocities and one mean free path for all states. Nothing is fitted. Structures were relaxed in r²SCAN (with rVV10 under a sheet), in cells about 1 nm wide, but for steps and ordered layers. A learned potential first relaxed any defects and roughness, and annealed or melted any cover that was laid at random, which may have ordered. All methods share those structures. Faces and their endings were chosen by their geometry, and not by their energies. drift_lost is 0 for a face that keeps every electron's velocity along it, and 1 for a diffuse one, and it passes 1 where electrons are turned back. One minus it is the specularity that gives a thick film the same resistivity under Fuchs' boundary condition on this crystal's own Fermi surface. That isn't the one that the free-electron formula would fit, nor the share that keeps its wavevector. The added resistivity times the thickness is for one such face on a film that is much thicker than the mean free path, and doesn't depend on that path. Both are means over the current's directions in the face, unless one is named. A point defect's cross-section is the rise in drift_lost over the flat bare face's, times the area for each defect. The atoms are frozen. Left out are roughness on scales beyond the cell, any conduction by surface states or by a covering layer itself, collisions while an electron lingers at the face, and a thin film's own quantised bands. This method missed its lab check. The main method differed from 14 measured rises in resistivity of thin single-crystal films, of 6 elemental metals, by a factor of 1.8 on average (all too low), with a guessed roughness or cover and the other face diffuse. In the one magnet it was over fourfold too low. It differed from 12 measured effects of covering or roughening a face by a factor of 2.0 on average, and on differences between one metal's covers did hardly better than predicting none. Nearly all of those measurements are from one laboratory. No compound has a firm check. Earlier calculations of scattering at faces missed too. For adsorbates in eight small cells, a cutoff of 570 eV, a thicker slab and a denser self-consistent mesh each moved drift_lost by at most 1.5%, four times the summed k-points by at most 3% (but one bare face's by 7%), and a deeper and finer relaxation by at most 6%. Cells 1.5 times as wide moved it by at most 3% for four rough faces and by +13% for an oxidised one, and raised four lone adsorbates' cross-sections by 0 to 23%. A smearing of 0.2 eV can itself change a face's reflections. Quantum wave packets, in tight-binding models fitted to DFT, were run on wide unrelaxed films 4 to 10 nm thick, with a lifetime of 15 fs. Their rise over the bulk's resistivity was the following multiple of this model's for the same finite film: 1.07 to 1.4 for rough Cu(111) and Cu(100), 1.4 to 1.6 for rough Rh(111), 1.6 to 2.4 for rough Mo(100), 0.8 to 0.9 for flat Cu(111), 1.2 to 1.3 for flat Rh(111), and 1.6 to 1.9 for flat Mo(100). On flat Cu(100) they gave a rise of 2 to 4%, where this model gives under 0.5%."], "members": [{"member": "Rh(111)", "r²SCAN": 0.894, "PBEsol": 0.895, "LAK": 0.908}, {"member": "Rh(100)", "note": "The two samples have the same energy within 5 meV, and are probably one ordered structure, so their mean isn't one over disorder.", "r²SCAN": 0.971, "PBEsol": 0.947, "LAK": 0.996}], "agreement": {"margin": 0.02, "all methods": {"on_each_member's_sign": {"agree": 2, "disagree": 0}, "on_each_pair's_order": {"agree": 1, "disagree": 0}}, "PBEsol against r²SCAN": {"on_each_member's_sign": {"agree": 2, "disagree": 0}, "on_each_pair's_order": {"agree": 1, "disagree": 0}, "mean_difference": -0.0115, "mean_absolute_difference_as_percent_of_the_mean_size": 1.3, "mean_absolute_difference_in_changes_between_members_as_percent_of_their_mean_size": 32.5}, "LAK against r²SCAN": {"on_each_member's_sign": {"agree": 2, "disagree": 0}, "on_each_pair's_order": {"agree": 1, "disagree": 0}, "mean_difference": 0.0195, "mean_absolute_difference_as_percent_of_the_mean_size": 2.1, "mean_absolute_difference_in_changes_between_members_as_percent_of_their_mean_size": 14.3}}}, {"quantity": "one face's added resistivity times the film's thickness, in µΩ cm nm", "methods_and_checks": ["Plane-wave PAW DFT in the DFT code gave the probabilities with which the face reflects each Bloch state at the Fermi level of a half-infinite crystal into each other one. Boltzmann's equation then gave what that costs a current along the face, with the crystal's own band velocities and one mean free path for all states. Nothing is fitted. Structures were relaxed in r²SCAN (with rVV10 under a sheet), in cells about 1 nm wide, but for steps and ordered layers. A learned potential first relaxed any defects and roughness, and annealed or melted any cover that was laid at random, which may have ordered. All methods share those structures. Faces and their endings were chosen by their geometry, and not by their energies. drift_lost is 0 for a face that keeps every electron's velocity along it, and 1 for a diffuse one, and it passes 1 where electrons are turned back. One minus it is the specularity that gives a thick film the same resistivity under Fuchs' boundary condition on this crystal's own Fermi surface. That isn't the one that the free-electron formula would fit, nor the share that keeps its wavevector. The added resistivity times the thickness is for one such face on a film that is much thicker than the mean free path, and doesn't depend on that path. Both are means over the current's directions in the face, unless one is named. A point defect's cross-section is the rise in drift_lost over the flat bare face's, times the area for each defect. The atoms are frozen. Left out are roughness on scales beyond the cell, any conduction by surface states or by a covering layer itself, collisions while an electron lingers at the face, and a thin film's own quantised bands. This method missed its lab check. The main method differed from 14 measured rises in resistivity of thin single-crystal films, of 6 elemental metals, by a factor of 1.8 on average (all too low), with a guessed roughness or cover and the other face diffuse. In the one magnet it was over fourfold too low. It differed from 12 measured effects of covering or roughening a face by a factor of 2.0 on average, and on differences between one metal's covers did hardly better than predicting none. Nearly all of those measurements are from one laboratory. No compound has a firm check. Earlier calculations of scattering at faces missed too. For adsorbates in eight small cells, a cutoff of 570 eV, a thicker slab and a denser self-consistent mesh each moved drift_lost by at most 1.5%, four times the summed k-points by at most 3% (but one bare face's by 7%), and a deeper and finer relaxation by at most 6%. Cells 1.5 times as wide moved it by at most 3% for four rough faces and by +13% for an oxidised one, and raised four lone adsorbates' cross-sections by 0 to 23%. A smearing of 0.2 eV can itself change a face's reflections. Quantum wave packets, in tight-binding models fitted to DFT, were run on wide unrelaxed films 4 to 10 nm thick, with a lifetime of 15 fs. Their rise over the bulk's resistivity was the following multiple of this model's for the same finite film: 1.07 to 1.4 for rough Cu(111) and Cu(100), 1.4 to 1.6 for rough Rh(111), 1.6 to 2.4 for rough Mo(100), 0.8 to 0.9 for flat Cu(111), 1.2 to 1.3 for flat Rh(111), and 1.6 to 1.9 for flat Mo(100). On flat Cu(100) they gave a rise of 2 to 4%, where this model gives under 0.5%."], "members": [{"member": "Rh(111)", "r²SCAN": 4.64, "PBEsol": 4.67, "LAK": 4.7}, {"member": "Rh(100)", "note": "The two samples have the same energy within 5 meV, and are probably one ordered structure, so their mean isn't one over disorder.", "r²SCAN": 6.47, "PBEsol": 6.35, "LAK": 6.57}], "agreement": {"margin": 0.3, "all methods": {"on_each_member's_sign": {"agree": 2, "disagree": 0}, "on_each_pair's_order": {"agree": 1, "disagree": 0}}, "PBEsol against r²SCAN": {"on_each_member's_sign": {"agree": 2, "disagree": 0}, "on_each_pair's_order": {"agree": 1, "disagree": 0}, "mean_difference": -0.045, "mean_absolute_difference_as_percent_of_the_mean_size": 1.4, "mean_absolute_difference_in_changes_between_members_as_percent_of_their_mean_size": 8.2}, "LAK against r²SCAN": {"on_each_member's_sign": {"agree": 2, "disagree": 0}, "on_each_pair's_order": {"agree": 1, "disagree": 0}, "mean_difference": 0.08, "mean_absolute_difference_as_percent_of_the_mean_size": 1.4, "mean_absolute_difference_in_changes_between_members_as_percent_of_their_mean_size": 2.2}}}]}